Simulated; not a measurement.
{"formula": "CuAu", "space_group": "I4_1/amd", "property": "relaxed structure and formation energy", "method": {"name": "r²SCAN", "program": "our DFT code", "known_error": "On alloys and other crystals with few anions or none in our tests, it missed measured formation enthalpies by 0.05 eV per atom and volumes by 1.5% on average. Its competing phases and elements may have used any of our builds. Put on one zero, their energies agreed within 0.13 meV per atom in nine of ten, but about one magnetic run in fifty ended in another state."}, "notes": ["A learned potential took the relaxation's first steps, and DFT finished it. No distortion of lower symmetry was looked for, except any that an order of spins or orbitals brings, so the crystal may be unstable against one.", "The values with spin–orbit coupling rest on a further run, with no atom moved. All the others leave it out. In our tests on six compounds, our DFT code and VASP differed by 0.01 eV per atom on average in the coupling's effect on the formation energy.", "The hull is built from a list of measured and predicted phases of these elements, in the same method. Most of those were relaxed by a learned potential and then loosely by DFT, which in a few left the potential's cell as it was.", "In our tests the cohesive energies of 22 transition metals missed by 0.4 eV per atom on average, and a compound carries its elements' errors in proportion.", "The states at the Fermi level are averaged over about 0.1 eV.", "The formation energy is relative to fcc Cu and fcc Au."], "structure": {"origin_choice": 2, "cell": {"a": 3.804, "c": 8.095}, "sites": [["Cu", "4a", 0, 0.75, 0.125], ["Au", "4b", 0, 0.25, 0.375]], "relaxed_in": "r²SCAN", "before_relaxation": {"source": "a calculated one from the Alexandria database", "space_group": "I4_1/amd", "origin_choice": 2, "cell": {"a": 3.859, "c": 8.166}, "sites": [["Cu", "4a", 0, 0.75, 0.125], ["Au", "4b", 0, 0.25, 0.375]]}}, "values": {"formation_energy_eV_per_atom": -0.034, "energy_above_hull_meV_per_atom": 21, "cohesive_energy_eV_per_atom": 3.69, "band_gap_eV": 0.0, "states_at_fermi_level_per_eV_per_atom": 0.28, "unenhanced_sommerfeld_coefficient_mJ_per_K2_per_mol_of_atoms": 0.66, "density_g_per_cm3": 14.77, "volume_Å3_per_atom": 14.64, "magnetic_order": "none", "formation_energy_with_spin_orbit_eV_per_atom": -0.047, "band_gap_with_spin_orbit_eV": 0.0, "states_at_fermi_level_with_spin_orbit_per_eV_per_atom": 0.29, "dimensions_of_bonding": 3, "is_polar": false, "nearest_neighbours_Å": {"Cu–Au": 2.69}, "neighbours": {"Cu": "8 Au (4 at 2.69 and 4 at 2.78 Å) and 4 Cu at 2.78 Å [cuboctahedron]", "Au": "8 Cu (4 at 2.69 and 4 at 2.78 Å) and 4 Au at 2.78 Å [cuboctahedron]"}, "lowest_mixture_of_other_formulas": [{"formula": "Cu4Au3", "space_group": "Immm", "share_of_atoms": 0.583, "formation_energy_eV_per_atom": -0.046, "structure_is_from": "Alexandria"}, {"formula": "Cu2Au3", "space_group": "I4/mmm", "share_of_atoms": 0.417, "formation_energy_eV_per_atom": -0.05, "structure_is_from": "Alexandria"}], "energy_above_that_mixture_meV_per_atom": 14}, "measured": ["Measured on AuCu (tetra-auricupride, P4/mmm): density 15.03 g/cm³.", "Measured on AuCu (P4/mmm): formation enthalpy -18 kJ/mol (320 K).", "Measured on AuCu (phase not stated): formation enthalpy -4.46 kcal/mol, or -0.0967 eV/atom (298.15 K).", "Measured on AuCu (AuCu I, P4/mmm): formation enthalpy -17.9 kJ/mol, or -0.0929 eV/atom (298 K).", "Measured on CuAu (P4/mmm): volume 14.39 Å³/atom (diffraction)."], "notes_on_the_results": {"notes": ["The crystal lies 21 meV per atom above another structure of this formula, a measured one (COD 9004223) in space group P4/mmm. That structure has a formation energy of −0.055 eV per atom and 14.5 Å³ per atom, and is listed with 2 atoms in its primitive cell. On its own mesh of k-points, that structure's gap is zero in r²SCAN.", "No lower state came from starting with parallel spins."]}, "run_times": {"relaxation_and_ground_state": ["The learned potential PET-MAD, first guess at the structure, which DFT may not use (4 atoms): 12 s on 4 vCPUs (AMD EPYC).", "Our DFT code, r²SCAN single point, 4 runs (4 atoms): from 5 s (147 k-points, spin-polarised) to 8 s (600 k-points, light settings) on 4 vCPUs (Intel Xeon), summing to 27 s.", "Our DFT code, r²SCAN relaxation (4 atoms, 600 k-points, 5 steps): 12 s on 4 vCPUs (Intel Xeon).", "Our DFT code, r²SCAN relaxation (4 atoms, 3,888 k-points, 6 steps): 14 s on 16 vCPUs (Intel Xeon).", "Our DFT code, r²SCAN single point with band energies (4 atoms, 800 k-points, bands at 301 k-points): 18 s on 4 vCPUs (Intel Xeon).", "Our DFT code, r²SCAN single point with density of states (4 atoms, 3,087 k-points): 16 s on 4 vCPUs (Intel Xeon).", "Our DFT code, r²SCAN+SOC single point with density of states (4 atoms, 3,087 k-points): 33 s on 16 vCPUs (Intel Xeon).", "Together these used 18 vCPU-minutes."]}}